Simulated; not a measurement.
{"formula": "CuSn", "space_group": "Pnma", "property": "plasma frequency and Fermi velocity", "method": {"name": "r²SCAN", "program": "The DFT code and BoltzTraP2 26.3.1", "known_error": "In our tests on 28 metals, its plasma frequencies missed the measured ones by 13% in the median and were mostly too high, most of all in the magnets Fe and FeSn, at 1.7 and 2.6 times the measured."}, "notes": ["BoltzTraP2 interpolated the bands from 4160 irreducible k-points. The sums over the Fermi surface are at 300 K, without spin–orbit coupling. The plasma frequency is Drude's, unscreened. All electrons are taken to have one mean free path λ, which isn't calculated. Correlations that make electrons heavier are left out.", "The remaining notes are on the crystal's structure and ground state.", "r²SCAN puts grey tin, the reference for Sn, about 0.1 eV per atom too far below white tin, the metal (against the real difference in Mehl et al., arXiv:2010.07168). So a metal's formation energy can be about 0.1 eV too high for each Sn atom, as our fit to measured intermetallics also finds, with a wide scatter. That changes its energy above the hull only where elemental Sn is a competing phase."], "caution": "The crystal's structure or ground state is in some doubt; see the notes after the results.", "values": {"plasma_frequency_eV": 6.9, "rms_fermi_velocity_1e5_m_per_s": 10.6, "resistivity_times_mean_free_path_1e-16_ohm_m2": 11.5, "lowest_plasma_frequency_eV": 5.81, "highest_plasma_frequency_eV": 7.63, "resistivity_times_mean_free_path_along_best_axis_1e-16_ohm_m2": 9.66, "resistivity_times_mean_free_path_along_worst_axis_1e-16_ohm_m2": 15.3}, "structure": {"cell": {"a": 6.883, "b": 4.306, "c": 5.025}, "sites": [["Cu", "4c", 0.0004, 0.25, 0.1236], ["Sn", "4c", 0.1523, 0.25, 0.6183]], "relaxed_in": "r²SCAN", "starting_structure": "a calculated one from the Alexandria database"}, "ground_state": {"method": "r²SCAN", "program": "dft", "energy_above_hull_meV_per_atom": 113, "magnetic_order": "none"}, "notes_on_the_results": {"notes": ["The plasma frequency is 7.63 eV along a, 7.14 along b and 5.81 along c, with a root mean square of 6.90. On their own k-mesh, these sums have 0.30 states per eV and atom at the Fermi level.", "The resistivity times λ is 9.66 × 10⁻¹⁶ Ω m² along a, 10.8 along b and 15.3 along c, with a harmonic mean of 11.5.", "The remaining notes are on the crystal's structure and ground state.", "Another structure of this formula, one from the Materials Project in space group P6_3/mmc, lies 101 meV per atom below the crystal."]}, "run_times": {"this_property": ["r²SCAN single point with band energies (8 atoms, 320 k-points, bands at 96 k-points): 26 s on 4 vCPUs (Intel Xeon).", "r²SCAN single point with band energies, 11 runs (8 atoms, 320 k-points): from 15 s (bands at 240 k-points) to 42 s (bands at 1,387 k-points) on 16 vCPUs (Intel Xeon), summing to 4.9 min.", "BoltzTraP2, band interpolation and Boltzmann transport, 4 runs (8 atoms, 6 bands): from 18 s (595 irreducible k-points) to 27 s (1,568 irreducible k-points) on 4 vCPUs (AMD EPYC), summing to 83 s.", "BoltzTraP2, band interpolation and Boltzmann transport (8 atoms, 6 bands, 4,160 irreducible k-points): 78 s on 32 vCPUs (AMD EPYC).", "Together these used 2.1 vCPU-hours."]}}